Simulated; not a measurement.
{"formula": "C3H10N2TeZn", "space_group": "Pbcm", "property": "barrier to an ion's migration", "of": {"ion": "Zn", "charge": 2, "mechanism": "interstitial", "path": "the easiest"}, "method": {"name": "a search for hops in the learned potential PET-MAD, which gave no path to be calculated in r²SCAN+rVV10", "program": "UPET 0.3.1 and ASE 3.30", "known_error": "For insulators' own interstitials we have compared only four barriers with measurements, and plain r²SCAN was 0.2 to 0.4 eV too low for F in three fluorites, and 0.06 for Ag in AgBr."}, "notes": ["Within one search, any second potential only recalculates the energies, with no atom moved, and its figures aren't given here.", "The values leave out spin–orbit coupling.", "The remaining notes are on the crystal's structure and ground state.", "The gap in r²SCAN+rVV10 is typically 20 to 30% too narrow, by our tests."], "structure": {"cell": {"a": 9.835, "b": 6.961, "c": 10.195}, "sites": [["N", "8e", 0.2053, 0.0432, 0.108], ["H", "4d", 0.3893, 0.2523, 0.25], ["H", "4d", 0.4812, 0.578, 0.25], ["H", "8e", 0.1765, 0.4966, 0.5151], ["H", "8e", 0.1846, 0.1868, 0.1163], ["H", "8e", 0.3705, 0.6436, 0.6204], ["H", "8e", 0.4078, 0.0752, 0.0399], ["Zn", "4d", 0.0881, 0.9063, 0.25], ["C", "4d", 0.4082, 0.097, 0.25], ["C", "8e", 0.353, 0.0119, 0.1231], ["Te", "4d", 0.154, 0.5469, 0.25]], "relaxed_in": "r²SCAN+rVV10", "starting_structure": "a measured one from the Crystallography Open Database"}, "values": {"barrier_eV": null}, "ground_state": {"method": "r²SCAN+rVV10", "program": "dft", "energy_above_hull_meV_per_atom": 51, "magnetic_order": "none"}, "notes_on_the_results": {"notes": ["No barrier is given, since in the learned potential PET-MAD the atoms round the interstitial rearrange too far for it to be followed from site to site, which can be a sign that the crystal itself is unstable. That rests on structures that the potential relaxed and DFT didn't."]}, "run_times": {"this_property": ["The learned potential PET-MAD, relaxations and nudged elastic bands for an interstitial's hops, unfinished (137 atoms): 19 min on 16 vCPUs (AMD EPYC)."]}}